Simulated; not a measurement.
{"formula": "Cs2TlGa3F12", "space_group": "R-3m", "property": "effective masses", "method": {"name": "r²SCAN without spin–orbit coupling or phonons, as the bare bands' conductivity masses, averaged over each edge's carriers at 300 K", "program": "The DFT code and BoltzTraP2 26.3.1", "known_error": "We have no test on bands as narrow as its holes', whose masses depend strongly on the functional, and whose real carriers often hop as small polarons, while in our tests the electrons' masses of 12 semiconductors were 8% off HSE06's."}, "notes": ["A carrier's mass is the harmonic mean over directions.", "The distance to the next band is the least at one k-point, among the states within 0.1 eV of the edge.", "Spin–orbit coupling on its heavy atoms can change the masses markedly.", "Coordinates of k are in the reciprocal axes of the conventional cell.", "The remaining notes are on the crystal's structure and ground state.", "Without spin–orbit coupling, the gap in r²SCAN of a halide of Tl or Pb is typically about 10% too narrow.", "With spin–orbit coupling a gap in r²SCAN is usually too narrow, so it needn't be nearer the real one than the gap without."], "values": {"electron_mass_mₑ": 1.5, "electron_masses_by_direction_mₑ": {"in the ab plane": 1.0, "along c": 17}, "electron_density_of_states_mass_mₑ": 2.1, "effective_density_of_conduction_states_at_300_K_per_cm3": 7.6e+19, "conduction_bottom_at": "zone-boundary point k = (0, 0, 1.5)", "distance_to_the_next_conduction_band_eV": 1.1, "hole_mass_mₑ": 11, "hole_masses_by_direction_mₑ": {"in the ab plane": 7.8, "along c": 49}, "hole_density_of_states_mass_mₑ": 18, "effective_density_of_valence_states_at_300_K_per_cm3": 2e+21, "valence_top_at": "near k = (0.28, 0.39, 0.56)", "distance_to_the_next_valence_band_eV": 1.69}, "structure": {"cell": {"a": 7.369, "c": 18.931}, "sites": [["Cs", "6c", 0, 0, 0.3848], ["Tl", "3a", 0, 0, 0], ["Ga", "9d", 0.5, 0, 0.5], ["F", "18h", 0.1269, 0.8731, 0.1542], ["F", "18h", 0.1454, 0.8546, 0.738]], "relaxed_in": "r²SCAN", "starting_structure": "a calculated one from the Alexandria database"}, "ground_state": {"method": "r²SCAN", "program": "dft", "energy_above_hull_meV_per_atom": 0, "magnetic_order": "none"}, "run_times": {"this_property": ["r²SCAN single point with band energies, 2 runs (18 atoms, 3×3×3 k-mesh): 10 s (bands at 1 k-point) and 25 s (bands at 32 k-points) on 4 vCPUs (Intel Xeon).", "r²SCAN single point with band energies, 4 runs (18 atoms, 3×3×3 k-mesh): from 9 s (bands at 96 k-points) to 35 s (bands at 320 k-points) on 16 vCPUs, summing to 71 s.", "BoltzTraP2, band interpolation and Boltzmann transport (18 atoms, 2 bands, 285 irreducible k-points): 4 s on 4 vCPUs (Intel Xeon).", "Together these used 22 vCPU-minutes."]}}